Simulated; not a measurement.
{"formula": "SnTa2O6", "space_group": "C2/c", "property": "Seebeck coefficient against doping and temperature", "of": {"carriers": "holes"}, "method": {"name": "Boltzmann equation at a constant relaxation time, on r²SCAN's bands with spin–orbit coupling", "program": "The DFT code and BoltzTraP2 26.3.1", "known_error": "In our only tests with gaps over 1 eV in r²SCAN, on three oxides and TiCoSb, whose gaps reach 2.2 eV, it fell short of all 14 measured coefficients, typically by a third. Our checks add no k-points between the lines that a note describes, so a value can occasionally be off by several times what they show, above all where many bands cross near an edge, as in a supercell."}, "notes": ["Each mass is that of one parabolic band with as many holes and the same conductivity or Seebeck coefficient.", "The values without an axis are for grains of all orientations side by side. In so low a symmetry the axes are the conductivity's principal ones, which are found anew at each doping and temperature.", "While one sign of carrier conducts, the coefficient depends on how the relaxation time changes with energy, and not on its length. The second set of values has scattering in proportion to the density of states, which in doped crystals missed measurements by more, nearly always falling short, and sometimes had the wrong sign.", "The highest power factor is sought among the dopings of 10¹⁷ to 10²¹ per cm³ that give the coefficient the carriers' own sign, and leave the Fermi level within 0.5 eV of the gap.", "Doping only moves the Fermi level in the static crystal's bands, which is crude at 10²¹ per cm³. Phonon drag and polarons are left out, and whether the crystal can be so doped or so heated isn't calculated.", "The remaining notes are on the crystal's structure and ground state.", "The gap in r²SCAN is typically 20 to 30% too narrow, by our tests."], "values": {"net_doping_per_cm3": [1e+18, 1e+19, 1e+20, 1e+21], "seebeck_coefficient_microvolt_per_K": {"300 K": [572, 374, 182, 43], "600 K": [649, 450, 255, 83], "900 K": [693, 495, 298, 114]}, "seebeck_coefficient_with_scattering_by_density_of_states_microvolt_per_K": {"300 K": [540, 342, 151, 8], "600 K": [608, 410, 213, 37], "900 K": [649, 450, 253, 68]}, "seebeck_coefficient_by_axis_microvolt_per_K": {"best conducting": {"300 K": [566, 369, 177, 37], "600 K": [640, 441, 245, 74], "900 K": [682, 484, 287, 107]}, "second": {"300 K": [577, 380, 188, 45], "600 K": [657, 459, 263, 82], "900 K": [700, 501, 304, 107]}, "third": {"300 K": [612, 414, 218, 68], "600 K": [694, 496, 299, 120], "900 K": [736, 538, 340, 147]}}, "conductivity_over_relaxation_time_1e18_per_ohm_m_s": {"300 K": [0.023, 0.23, 2.2, 17], "600 K": [0.02, 0.2, 1.9, 15], "900 K": [0.017, 0.17, 1.6, 13]}, "conductivity_over_relaxation_time_by_axis_1e18_per_ohm_m_s": {"best conducting": {"300 K": [0.05, 0.5, 4.8, 32], "600 K": [0.041, 0.41, 4.0, 28], "900 K": [0.033, 0.33, 3.2, 24]}, "second": {"300 K": [0.014, 0.14, 1.4, 11], "600 K": [0.013, 0.13, 1.2, 10], "900 K": [0.011, 0.11, 1.1, 8.6]}, "third": {"300 K": [0.0049, 0.05, 0.54, 7.0], "600 K": [0.006, 0.06, 0.62, 6.8], "900 K": [0.0062, 0.062, 0.63, 6.3]}}, "fermi_level_below_the_valence_band_top_eV": {"300 K": [-0.11, -0.05, 0.02, 0.18], "600 K": [-0.28, -0.16, -0.03, 0.16], "900 K": [-0.46, -0.29, -0.1, 0.13]}, "conductivity_mass_in_electron_masses": {"300 K": [1.2, 1.2, 1.3, 1.7], "600 K": [1.4, 1.4, 1.5, 1.9], "900 K": [1.7, 1.7, 1.7, 2.2]}, "seebeck_mass_in_electron_masses": {"300 K": [1.8, 1.8, 1.8, 1.4], "600 K": [1.7, 1.7, 1.6, 1.4], "900 K": [1.6, 1.6, 1.5, 1.4]}, "highest_power_factor_over_relaxation_time_1e10_W_per_m_K2_s": {"300 K": 7.6, "600 K": 15, "900 K": 20}, "doping_at_that_power_factor_per_cm3": {"300 K": 1e+20, "600 K": 3e+20, "900 K": 4e+20}, "seebeck_coefficient_at_that_power_factor_microvolt_per_K": {"300 K": 156, "600 K": 168, "900 K": 178}, "gap_of_these_bands_eV": 2.4}, "structure": {"cell": {"a": 17.264, "b": 4.87, "c": 5.556, "beta": 91.38}, "sites": [["Sn", "4e", 0, 0.2289, 0.25], ["Ta", "8f", 0.1699, 0.2434, 0.6635], ["O", "8f", 0.073, 0.08, 0.5945], ["O", "8f", 0.1442, 0.4594, 0.9279], ["O", "8f", 0.2188, 0.062, 0.3515]], "relaxed_in": "r²SCAN", "starting_structure": "a calculated one from the Materials Project"}, "ground_state": {"method": "r²SCAN", "program": "dft", "energy_above_hull_meV_per_atom": 0, "magnetic_order": "none"}, "notes_on_the_results": {"notes": ["The bands have a gap of 2.40 eV, against a gap of 2.45 eV without spin–orbit coupling.", "Within 0.3 eV of their top, the valence bands have maxima at the zone-boundary point k = (1, 0, 0) (one valley). Here k is in the reciprocal axes of the conventional cell. Valleys with a barrier of under 15 meV between them count as one. Where two bands cross, the interpolation can make the crossing look like a valley.", "The sums count the calculated bands' states within 1.2 eV of the band edges, with BoltzTraP2's limit on the Fermi function's argument (fd._FD_XMAX) set to 60. For the second set, our script finds the mean squared velocity at each energy in bins of 0.005 meV, on up to eight randomly shifted k-meshes.", "BoltzTraP2 interpolated the bands from 1,017 k-points that symmetry leaves distinct, and misses further points near the edges by about 1 meV. The crystal's lattice planes lie up to 8.6 Å apart, so each k-point near a band edge was put on a line of 16 across the zone, at right angles to those planes. As a check, the sums were repeated with lines of half as many, and with a Fourier series that is smoother from one line to the next, each time with other random shifts. That changes the given tables of Seebeck coefficients and conductivities by 1% or less, with a coefficient's size taken as at least 86 μV/K and at most 500.", "The remaining notes are on the crystal's structure and ground state.", "The crystal's relaxation began in space group Cc with 18 atoms in the primitive cell, and ended within 0.03 Å of the higher symmetry of space group C2/c."]}, "run_times": {"this_property": ["r²SCAN+SOC single point with band energies, 6 runs (18 atoms, 36 k-points): from 1.9 min (bands at 57 k-points) to 9.3 min (bands at 218 k-points) on 16 vCPUs, summing to 37 min.", "BoltzTraP2, band interpolation and Boltzmann transport, 3 runs (18 atoms, 8 bands): from 12 s (515 irreducible k-points) to 20 s (1,017 irreducible k-points) on 4 vCPUs (AMD EPYC), summing to 49 s.", "BoltzTraP2, band interpolation and search for valleys (18 atoms, 8 bands, 151 irreducible k-points): 2 s on 4 vCPUs (Intel Xeon).", "Together these used 9.9 vCPU-hours."]}}